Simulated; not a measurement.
{"formula": "Sb4Se3S3", "space_group": "Pmc2_1", "property": "point defect", "of": {"defect": "F on Se's site", "site": ["Se", "2a", 0, 0.049, 0.6869]}, "method": {"name": "HSE06 supercell at one k-point, with the atoms held where r²SCAN+rVV10 left them after a search in PBEsol, and corrected for its size", "program": "VASP 6.6.1, with our DFT code for the band gap and the permittivities, and pydefect 0.10.1 for the correction", "known_error": "Twenty donors' levels were 0.13 eV from measured ones on average, but the eight deeper than 0.1 eV were 0.3 off and the worst 1.2."}, "notes": ["Charges from +1 to −1 were calculated, in a supercell of 60 atoms whose images lie 11.4 Å apart. There, at one mean-value k-point, away from Γ, VASP relaxed 13 defect structures with PBEsol, and then, with r²SCAN+rVV10, the best at each charge that the defect held. A relaxation stops, often at its first step in the second functional, once it is predicted to gain under 4 meV more in the first or 8 meV in the second, and that gain is counted. One that runs out of steps may have up to 50 meV left. The size correction (after Kumagai and Oba) uses a static permittivity of 12 to 130 by axis. Of three sites it is on the one that is lowest at a charge of +1, by 0.03 and 0.07 eV in PBEsol. Its other charges were started only there, and on another site its levels may differ.", "Only the nearest neighbours are listed, so longer bonds may be left out.", "The remaining notes are on the crystal's structure and ground state.", "Without spin–orbit coupling, a narrow gap in r²SCAN+rVV10 of a compound of Sb, Te, Hg or Tl can be too wide as well as too narrow."], "values": {"host_band_gap_eV": 1.49, "stable_charges": [1, -1], "transition_levels": [{"charges": "+1/-1", "above_valence_band_eV": 1.34, "below_conduction_band_eV": 0.15}]}, "structure": {"cell": {"a": 3.913, "b": 11.407, "c": 11.611}, "sites": [["Sb", "2a", 0, 0.0885, 0], ["Sb", "2a", 0, 0.2937, 0.3222], ["Sb", "2b", 0.5, 0.2098, 0.6225], ["Sb", "2b", 0.5, 0.4212, 0.9395], ["Se", "2a", 0, 0.049, 0.6869], ["Se", "2a", 0, 0.3815, 0.5285], ["Se", "2b", 0.5, 0.1233, 0.4152], ["S", "2a", 0, 0.3099, 0.8472], ["S", "2b", 0.5, 0.1968, 0.0932], ["S", "2b", 0.5, 0.4454, 0.2651]], "relaxed_in": "r²SCAN+rVV10", "starting_structure": "a calculated one from the Materials Project"}, "ground_state": {"method": "r²SCAN+rVV10", "program": "our DFT code", "energy_above_hull_meV_per_atom": 7, "magnetic_order": "none"}, "notes_on_the_results": {"notes": ["VASP then ran HSE06 on two of the defect's structures and on the perfect cell, with the atoms held. Those are the states that were stable in r²SCAN or might become so, and the hybrid hasn't tested any other charge. The valence-band top is the perfect cell's highest level, moved by r²SCAN's step from its k-point to the true top, and the gap of 1.5 eV is HSE06's by our DFT code. These values leave out spin–orbit coupling, which narrows the ground state's gap by 0.05 eV.", "As the Fermi level rises through the gap, the defect's charge goes from +1 to −1. (+1/−1) lies 1.34 eV above the valence-band top and 0.15 eV below the conduction-band bottom. It takes more than one electron at once (negative U), and there the charge 0 lies 0.15 eV higher by a hydrogen-like estimate.", "Counting from the valence-band top, the study from r²SCAN+rVV10's energies, in the same gap, has (+1/−1) at 1.28 eV.", "At a charge of +1, it has 3 Sb at 2.05 to 2.95 Å, where Se had 3 Sb at 2.68 to 2.78 Å, and lies 0.7 Å off the site. At a charge of −1, it has 2 Sb at 2.04 to 2.82 Å, where Se had 3 Sb at 2.68 to 2.78 Å (of which 1 Sb is now 3.52 Å away), and lies 0.7 Å off the site, and one Sb atom has moved 0.9 Å away from the defect's site."]}, "run_times": {"this_property": ["Our DFT code, r²SCAN single point, 2 runs (20 atoms): 11 s (20 k-points) and 1.7 min (90 k-points) on 4 vCPUs.", "Our DFT code, r²SCAN single point with band energies, 3 runs (20 atoms): from 8 s (48 k-points, bands at 4 k-points) to 37 s (20 k-points, bands at 60 k-points) on 16 vCPUs, summing to 73 s.", "Our DFT code, r²SCAN single point with band energies (20 atoms, 20 k-points, bands at 13 k-points): 23 s on 4 vCPUs (AMD EPYC 9R45).", "Our DFT code, HSE06 single point with band energies (20 atoms, 32 k-points, bands at 2 k-points): 2.9 min on 32 vCPUs (AMD EPYC).", "Our DFT code, r²SCAN DFPT Γ-point phonons, permittivity and Born charges with their ground state (20 atoms, 40 k-points, 160-point k-mesh for the density and further k-points of its own for the field's response): 13 s on one H100 GPU.", "Our DFT code, r²SCAN DFPT Γ-point phonons with their ground state (20 atoms, 162 k-points): 4.8 min on 16 vCPUs (AMD EPYC).", "pydefect, finite-size charge corrections, 14 runs: 2 to 3 s each on 4 vCPUs, summing to 37 s.", "Its runs, timed or not, include those on the perfect crystal, and the semilocal search for the defect's structures."]}}